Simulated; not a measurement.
{"formula": "SrZrO3", "space_group": "Pm-3m", "property": "effective masses", "method": {"name": "r²SCAN without spin–orbit coupling or phonons, as the bare bands' conductivity masses, averaged over each edge's carriers at 300 K", "program": "The DFT code and BoltzTraP2 26.3.1", "known_error": "In our tests against HSE06 with spin–orbit coupling, r²SCAN's mean masses were 8% off for the electrons of 12 semiconductors and 13% off for the holes of nine, which were mostly too light."}, "notes": ["The distance to the next band is the least at one k-point, among the states within 0.1 eV of the edge.", "The remaining notes are on the crystal's structure and ground state.", "The gap in r²SCAN is typically 20 to 30% too narrow, by our tests."], "values": {"electron_mass_mₑ": 0.55, "electron_density_of_states_mass_mₑ": 1.5, "effective_density_of_conduction_states_at_300_K_per_cm3": 4.5e+19, "conduction_bottom_at": "Γ", "distance_to_the_next_conduction_band_eV": 0.0, "hole_mass_mₑ": 2.0, "hole_density_of_states_mass_mₑ": 5.8, "effective_density_of_valence_states_at_300_K_per_cm3": 3.5e+20, "valence_top_at": "R", "distance_to_the_next_valence_band_eV": 0.0}, "structure": {"cell": {"a": 4.147}, "sites": [["Sr", "1a", 0, 0, 0], ["Zr", "1b", 0.5, 0.5, 0.5], ["O", "3c", 0, 0.5, 0.5]], "relaxed_in": "r²SCAN", "starting_structure": "a calculated one from the Materials Project"}, "ground_state": {"method": "r²SCAN", "program": "dft", "energy_above_hull_meV_per_atom": 51, "magnetic_order": "none"}, "notes_on_the_results": {"notes": ["Three bands meet at the conduction bottom.", "Three bands meet at the valence top.", "The remaining notes are on the crystal's structure and ground state.", "The crystal lies 51 meV per atom above another structure of this formula, a measured one (COD 1528398) in space group Pnma."]}, "run_times": {"this_property": ["r²SCAN single point with band energies, 6 runs (5 atoms, 128 k-points): from 2 s (bands at 75 k-points) to 9 s (bands at 320 k-points) on 4 vCPUs (AMD EPYC), summing to 28 s.", "BoltzTraP2, band interpolation and Boltzmann transport (5 atoms, 6 bands, 444 irreducible k-points): 24 s on 4 vCPUs (AMD EPYC).", "Together these used 3.5 vCPU-minutes."]}}